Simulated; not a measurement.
{"formula": "BaCu4TiO(PO4)4", "space_group": "P42_12", "property": "effective masses", "method": {"name": "r²SCAN without spin–orbit coupling or phonons, as the bare bands' conductivity masses, averaged over each edge's carriers at 300 K", "program": "The DFT code and BoltzTraP2 26.3.1", "known_error": "We have no test on magnets or on bands as narrow as its electrons' and holes', whose masses depend strongly on the functional, and whose real carriers often hop as small polarons."}, "notes": ["A carrier's mass is the harmonic mean over directions.", "The distance to the next band is the least at one k-point, among the states within 0.1 eV of the edge.", "The moments are held in their order, which a real crystal may have lost at 300 K. Another order, even of nearly the same energy, can halve or double a heavy mass.", "The remaining notes are on the crystal's structure and ground state.", "r²SCAN can choose the wrong magnetic order, or give one to a crystal that really has none."], "caution": "Some of these results are doubtful; see the notes after them.", "values": {"electron_mass_mₑ": 9.5, "electron_masses_by_direction_mₑ": {"in the ab plane": 6.8, "along c": 48}, "electron_density_of_states_mass_mₑ": 9.8, "effective_density_of_conduction_states_at_300_K_per_cm3": 7.7e+20, "conduction_bottom_at": "R", "distance_to_the_next_conduction_band_of_its_spin_eV": 0.0, "hole_mass_mₑ": 32, "hole_masses_by_direction_mₑ": {"in the ab plane": 28, "along c": 45}, "hole_density_of_states_mass_mₑ": 20, "effective_density_of_valence_states_at_300_K_per_cm3": 2.2e+21, "valence_top_at": "X", "distance_to_the_next_valence_band_of_its_spin_eV": 0.01}, "structure": {"cell": {"a": 9.604, "c": 7.147}, "sites": [["Ba", "2a", 0, 0, 0], ["Cu", "8g", 0.0133, 0.2684, 0.4033], ["Ti", "2c", 0, 0.5, 0.9801], ["P", "8g", 0.1912, 0.7201, 0.7389], ["O", "2c", 0, 0.5, 0.2175], ["O", "8g", 0.1091, 0.6645, 0.9065], ["O", "8g", 0.123, 0.8379, 0.2698], ["O", "8g", 0.1346, 0.6512, 0.5545], ["O", "8g", 0.1543, 0.182, 0.2463]], "relaxed_in": "r²SCAN", "starting_structure": "a measured one from the Crystallography Open Database"}, "ground_state": {"method": "r²SCAN", "program": "dft", "energy_above_hull_meV_per_atom": 0, "magnetic_order": "antiferromagnetic"}, "notes_on_the_results": {"notes": ["The gap of these bands, 1.84 eV, is well under HSE06's, 4.22, but HSE06 can overstate the gaps of such compounds, so either may be the nearer.", "The remaining notes are on the crystal's structure and ground state.", "Without a U, the gap in r²SCAN of a compound with moments on an open d shell can be several times too narrow."]}, "run_times": {"this_property": ["r²SCAN single point with band energies, 7 runs (54 atoms, 72 k-points, spin-polarised): from 1.7 min (bands at 20 k-points) to 6.9 min (bands at 160 k-points) on 16 vCPUs (AMD EPYC), summing to 35 min.", "BoltzTraP2, band interpolation and Boltzmann transport (54 atoms, 22 bands, 186 irreducible k-points): 5 s on 4 vCPUs (AMD EPYC).", "Together these used 9.3 vCPU-hours."]}}